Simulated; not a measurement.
{"formula": "TlCaSeI", "space_group": "R3m", "property": "relaxed structure and formation energy", "method": {"name": "r²SCAN+rVV10", "program": "our DFT code", "known_error": "On layered crystals in our tests, it missed measured formation enthalpies by 0.08 eV per atom and volumes by 1.9% on average. Its competing phases and elements may have used any of our builds. Put on one zero, their energies agreed within 0.13 meV per atom in nine of ten, but about one magnetic run in fifty ended in another state."}, "notes": ["A learned potential took the relaxation's first steps, and DFT finished it. No distortion of lower symmetry was looked for, except any that an order of spins or orbitals brings, so the crystal may be unstable against one.", "The values with spin–orbit coupling rest on a further run, with no atom moved. All the others leave it out. In our tests on six compounds, our DFT code and VASP differed by 0.01 eV per atom on average in the coupling's effect on the formation energy.", "The hull is built from a list of measured and predicted phases of these elements, in the same method. Most of those were relaxed by a learned potential and then loosely by DFT, which in a few left the potential's cell as it was.", "Without spin–orbit coupling, which lowers free atoms of Tl, Pb, Bi and Po, the cohesive energy is too high.", "Our list of phases has no other structure of this formula, so none was compared.", "Without spin–orbit coupling, the gap in r²SCAN+rVV10 of a halide of Tl or Pb is typically about 10% too narrow.", "With spin–orbit coupling a gap in r²SCAN+rVV10 is usually too narrow, so it needn't be nearer the real one than the gap without."], "structure": {"cell": {"a": 4.319, "c": 24.822}, "sites": [["Tl", "3a", 0, 0, 0], ["Ca", "3a", 0, 0, 0.1965], ["Se", "3a", 0, 0, 0.5898], ["I", "3a", 0, 0, 0.783]], "relaxed_in": "r²SCAN+rVV10", "before_relaxation": {"source": "a calculated one from the Alexandria database", "space_group": "R3m", "cell": {"a": 4.393, "c": 25.29}, "sites": [["Tl", "3a", 0, 0, 0], ["Ca", "3a", 0, 0, 0.1988], ["Se", "3a", 0, 0, 0.5912], ["I", "3a", 0, 0, 0.7871]]}}, "values": {"formation_energy_eV_per_atom": -1.451, "energy_above_hull_meV_per_atom": 79, "cohesive_energy_eV_per_atom": 3.63, "band_gap_eV": 2.41, "gap_is_direct": false, "least_direct_gap_eV": 2.89, "density_g_per_cm3": 5.59, "volume_Å3_per_atom": 33.42, "magnetic_order": "none", "formation_energy_with_spin_orbit_eV_per_atom": -1.41, "band_gap_with_spin_orbit_eV": 2.09, "least_direct_gap_with_spin_orbit_eV": 2.64, "dimensions_of_bonding": 2, "is_polar": true, "nearest_neighbours_Å": {"Ca–Se": 2.9, "Tl–Se": 3.14, "Ca–I": 3.19}, "neighbours": {"Tl": "3 Se at 3.14 Å [TlSe₃ trigonal pyramid]", "Ca": "3 Se at 2.90 Å and 3 I at 3.19 Å [CaSe₃I₃ octahedron, angles 85 to 96°]", "Se": "3 Ca at 2.90 Å and 3 Tl at 3.14 Å", "I": "3 Ca at 3.19 Å"}, "lowest_mixture_of_other_formulas": [{"formula": "CaSe", "space_group": "Fm-3m", "share_of_atoms": 0.5, "formation_energy_eV_per_atom": -2.337, "structure_is_from": "the Materials Project"}, {"formula": "TlI", "space_group": "Cmcm", "share_of_atoms": 0.5, "formation_energy_eV_per_atom": -0.724, "structure_is_from": "the Materials Project"}], "energy_above_that_mixture_meV_per_atom": 79}, "notes_on_the_results": {"notes": ["Through its 3 Se, Tl shares edges with 3 Ca, and corners with 6 Tl (Tl–Se–Tl 87°) and 3 Ca. Through its 3 Se and 3 I, Ca shares edges with 3 Tl and 6 Ca, and corners with 3 Tl.", "The strongest bonds, judged by their lengths, form layers, and the shortest contact between those is Tl–I at 3.82 Å.", "The formation energy is relative to hcp Tl, fcc Ca, trigonal Se and solid I₂.", "No moments survive from a start with parallel spins.", "The band gap is indirect, from the zone-boundary point k = (0, 0, 1.5) to the zone-boundary point k = (0.5, 0, 0.5). The least direct gap lies at the zone-boundary point k = (0, 0, 1.5). Here k is in the reciprocal axes of the conventional cell."]}, "run_times": {"relaxation_and_ground_state": ["The learned potential PET-MAD, first guess at the structure, which DFT may not use (4 atoms): 14 s on 4 vCPUs (AMD EPYC).", "Our DFT code, r²SCAN+rVV10 single point, 2 runs (4 atoms): 6 s (49 k-points) and 13 s (81 k-points, spin-polarised) on 4 vCPUs (Intel Xeon).", "Our DFT code, r²SCAN+rVV10 relaxation, 2 runs (4 atoms): 11 s (338 k-points, 2 steps) and 17 s (81 k-points, 8 steps) on 4 vCPUs (Intel Xeon).", "Our DFT code, r²SCAN+rVV10 single point with band energies, 2 runs (4 atoms, 81 k-points): 9 s (bands at 8 k-points) and 11 s (bands at 51 k-points) on 4 vCPUs (Intel Xeon).", "Our DFT code, r²SCAN+rVV10+SOC single point with band energies (4 atoms, 49 k-points, bands at 9 k-points): 16 s on 4 vCPUs (Intel Xeon).", "Our DFT code, r²SCAN+rVV10+SOC single point with band energies (4 atoms, 49 k-points, with a search for the band edges over many further k-points): 11 s on 16 vCPUs (Intel Xeon).", "Together these used 9.4 vCPU-minutes."]}}